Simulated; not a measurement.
{"property": "adsorption energy", "adsorbate": "B2H6", "adsorbate_name": "diborane", "adsorbate_formula": "H6B2", "surface": "bare Pt(111)", "series": ["Adsorption of B2H6 on the close-packed faces of bare metals, changing the metal"], "definition": "The energy of the slab with one adsorbate, less those of the relaxed clean slab and the free adsorbate, so that a negative one means binding. It has no zero-point, thermal or spin–orbit term.", "method": "Plane-wave PAW DFT, with a dipole correction and Gaussian smearing of 0.2 eV, extrapolated to none. r²SCAN+rVV10 relaxed the slabs at a cutoff of 570 eV with a Γ-centred 3×3 mesh. rev-vdW-DF2, vdW-DF2 and RPBE each relaxed the lowest structure and its references again, with no search of its own (so a looser form may be lower in it) and with the slab scaled to its own lattice, at 510 eV (570 for vdW-DF2). The free adsorbate is in a box, at Γ with 0.01 eV of smearing. The DFT code's cutoffs are the middle of a smooth edge, and its single points have its search for lower electronic states. The slab's runs have no spin.", "slab": "The slab was cut from the bulk crystal, with 4 atomic layers. The lowest 2 are held at the bulk's places. Its cell has 64 Pt, and one adsorbate on one side, which is 0.94 per nm².", "search": "The learned potential PET-MAD with D3 and another learned potential proposed poses from 240 starts and 48 further moves. DFT took a few steps in 11 trials, and went on to relax 8. The search was for the whole molecule, and didn't look for its reactions, whose products may lie much lower. Starts were put in contact, so a barrier may lie between the gas and a structure here.", "known_errors": "Against 21 measured energies of atoms, CH₃, CO and NO on late transition metals, most at a higher coverage than ours, r²SCAN+rVV10 failed our check. It missed them by 0.55 eV on average (23% of their mean), always binding too strongly, and changes between like cases by 0.14 eV (38%). The other methods' errors in the energies were 20% in rev-vdW-DF2, 8% in vdW-DF2 and 8% in RPBE. For CO and NO alone r²SCAN+rVV10's error was 51%, and it put CO on another site on 4 of 5 metals where it is measured on top. None of those adsorbates had B. Against the RPA on its own structures, on Cu, Ru, Mo and TiN, r²SCAN+rVV10 bound molecules more strongly by 0.42 eV on average (44%, in 38 cases), and atoms and radicals by 0.45 eV (12%, in 17). rev-vdW-DF2 did so by 21% and 13%. In 70 random cases, two searches that were at least as thorough as this one differed by over 0.05 eV in five (by up to 1.2 eV, or about 50%), and in a sixth only one of them found a minimum with the molecule whole. So a lower structure is missed in a few per cent or more. In 25 cases, 1.3 to 2 times the area moved the energy by 0.02 eV on average (1%), and 0.19 at most. On ten metallic faces two more held layers moved CO's and O's energies by 0.06 eV on average (2%), and by 0.13 at most.", "notes": ["The energies here count from the unsheared slab, with the crystal's own stacking."], "outcome": "No start stayed whole when DFT relaxed it, even one that began with no bond to the surface, so there is no value for the whole adsorbate. The rest is for the lowest product of those starts or of the same at other sites, which needn't be the lowest that there is.", "energy_of_that_product_eV": {"r²SCAN+rVV10": -3.2, "rev-vdW-DF2": -2.7, "vdW-DF2": -0.95, "RPBE": -1.79}, "agreement": "The 4 functionals agree on the sign. They span 2.25 eV, or 70% of r²SCAN+rVV10's value.", "in_r²SCAN+rVV10": {"geometry": {"about": "A bond here is a distance within 0.4 Å of the sum of two covalent radii, or 0.3 Å with H.", "binding": "It is split into B2H3 (bonded to the surface's Pt) and 3 × H (bonded to the surface's Pt). Within the adsorbate 4 B–H bonds opened.", "bonds_to_the_surface": {"adsorbate B (which had bonds to 4 H) to surface Pt": {"ang": [2.09, 2.09, 2.13, 2.13], "bond_index_ICOBI": [0.68, 0.68, 0.5, 0.5]}, "adsorbate H (which had bonds to 2 B) to surface Pt": {"ang": [1.83, 1.83, 1.91], "bond_index_ICOBI": [0.24, 0.24, 0.2]}, "adsorbate H (which had bonds to 1 B) to surface Pt": {"ang": [1.84, 1.84, 1.85, 1.85, 1.86, 1.86], "bond_index_ICOBI": [0.23, 0.23, 0.23, 0.23, 0.22, 0.22]}}, "height_of_its_lowest_B_over_the_outermost_Pt_ang": 1.7, "its_most_changed_bonds_free_and_adsorbed_ang": {"B–H": [[1.313, 1.325], [1.313, 1.325], [1.188, 1.196], [1.188, 1.196]]}, "largest_move_in_the_slab_but_for_H_ang": {"Pt": 0.2}, "shortest_distance_to_its_periodic_images_ang": 5.37}, "rVV10's_term_within_the_whole_eV": -0.39, "bader_charges_e": {"net_on_the_adsorbate's_atoms": 0.61, "at_its_closest_bonds_before_and_after": {"adsorbate B (which had bonds to 4 H)": [1.89, 1.34], "adsorbate H (which had bonds to 1 B)": [-0.61, -0.05], "adsorbate H (which had bonds to 2 B)": [-0.67, -0.06], "surface Pt": [-0.05, -0.18]}}, "dipole_of_the_free_adsorbate_debye": 0.0, "work_function_clean_and_covered_eV": [5.82, 5.46], "d_band_centre_of_the_clean_site_from_the_fermi_level_eV": {"Pt": -2.36}, "other_relaxed_structures": [{"binding": "It is split into B2H3 (bonded to the surface's Pt) and 3 × H (bonded to the surface's Pt). Within the adsorbate 4 B–H bonds opened.", "energy_from_the_same_zero_eV": -3.14}], "structure": {"about": "In Å, from the slab's nearest atom, with z along the outward normal.", "cell_ang": [[11.102, 0.0, 0.0], [-5.551, 9.615, 0.0], [0.0, 0.0, 28.0]], "adsorbate": ["B -2.35 -3.58 1.70", "H -3.15 -3.20 2.50", "H -1.43 -0.70 0.90", "H -4.26 -5.67 0.91", "B -0.50 -3.58 1.70", "H 1.41 -5.67 0.91", "H -1.43 -4.09 2.50", "H 0.30 -3.20 2.50"], "nearest_atoms_of_the_slab": ["Pt 0.00 0.00 0.00", "Pt -2.85 0.00 0.00", "Pt 1.34 -7.27 0.00", "Pt -4.19 -7.27 0.00", "Pt -5.63 -4.82 0.00", "Pt 2.78 -4.82 0.00", "Pt -2.81 -4.84 0.10", "Pt -0.04 -4.84 0.10", "Pt -1.43 -2.45 0.15", "Pt 1.42 -2.40 -0.05", "Pt -4.27 -2.40 -0.05", "Pt -1.43 2.38 -0.06", "Pt -1.43 -7.28 -0.06", "Pt -1.43 0.74 -2.32", "Pt 2.73 -6.45 -2.32", "Pt -5.58 -6.45 -2.32", "Pt -2.79 -1.66 -2.28", "Pt -0.06 -1.66 -2.28", "Pt -4.19 -4.06 -2.30", "Pt 1.34 -4.06 -2.30", "Pt -0.04 -6.44 -2.30", "Pt -2.81 -6.44 -2.30"]}}, "as_the_other_functionals_relaxed_it": {"rev-vdW-DF2": {"lattice_longer_by_percent": 0.7, "bond_from_its_B_to_Pt_ang": 2.1}, "vdW-DF2": {"lattice_longer_by_percent": 4.9, "bond_from_its_B_to_Pt_ang": 2.12}, "RPBE": {"lattice_longer_by_percent": 1.7, "bond_from_its_B_to_Pt_ang": 2.11}}, "orbital_levels_from_the_vacuum_eV": {"about": "An empty level within 1.2 eV of the vacuum is left out.", "r²SCAN+rVV10": {"free_adsorbate": {"highest_filled": -8.14, "lowest_empty": -1.6}}}, "runs_below": "They are those on the slab with its adsorbate, and any that ran out of memory. The references' had like inputs, and are left out with their warnings. The first steps were stopped after six on purpose, which the DFT code can call a failure.", "run_times": ["relaxations with a learned potential, and not DFT (72 atoms): 25 s on one shared H100.", "search for poses with the learned potential PET-MAD-S 1.6.0 and D3 (72 atoms): 940 s on 16 vCPUs (AMD EPYC).", "r²SCAN+rVV10 first steps from several poses in the DFT code, 4 runs (72 atoms): 345 to 2,805 s each on 8 vCPUs (AMD EPYC, Intel Xeon).", "r²SCAN+rVV10 relaxation, 7 runs (72 atoms): 462 to 2,942 s each on 8 vCPUs (AMD EPYC, Intel Xeon).", "r²SCAN+rVV10 single point, 2 runs (72 atoms): 772 to 1,436 s each on 8 vCPUs (Intel Xeon).", "rev-vdW-DF2 relaxation (72 atoms): 294 s on 8 vCPUs (Intel Xeon).", "rev-vdW-DF2 single point (72 atoms): 161 s on 8 vCPUs (Intel Xeon).", "vdW-DF2 relaxation (72 atoms): 598 s on 8 vCPUs (Intel Xeon).", "vdW-DF2 single point (72 atoms): 124 s on 16 vCPUs (Intel Xeon).", "RPBE relaxation (72 atoms): 293 s on 8 vCPUs (Intel Xeon).", "RPBE single point (72 atoms): 150 s on 8 vCPUs (AMD EPYC)."]}